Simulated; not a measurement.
{"formula": "BiGaSeO6", "space_group": "P-31c", "property": "effective masses", "method": {"name": "r²SCAN without spin–orbit coupling or phonons, as the bare bands' conductivity masses, averaged over each edge's carriers at 300 K", "program": "The DFT code and BoltzTraP2 26.3.1", "known_error": "Without spin–orbit coupling, masses in compounds of Tl, Pb, Bi, Po or At can be far off, and in our tests on two lead chalcogenides were about four times the measured ones or more."}, "notes": ["A carrier's mass is the harmonic mean over directions.", "The distance to the next band is the least at one k-point, among the states within 0.1 eV of the edge.", "Spin–orbit coupling on its heavy atoms can change the masses markedly.", "Coordinates of k are in the reciprocal axes of the conventional cell.", "The remaining notes are on the crystal's structure and ground state.", "With spin–orbit coupling a gap in r²SCAN is usually too narrow, so it needn't be nearer the real one than the gap without."], "values": {"electron_mass_mₑ": 0.53, "electron_masses_by_direction_mₑ": {"in the ab plane": 0.52, "along c": 0.55}, "electron_density_of_states_mass_mₑ": 0.51, "effective_density_of_conduction_states_at_300_K_per_cm3": 9.2e+18, "conduction_bottom_at": "Γ", "distance_to_the_next_conduction_band_eV": 1.14, "hole_mass_mₑ": 0.63, "hole_masses_by_direction_mₑ": {"in the ab plane": 0.75, "along c": 0.48}, "hole_density_of_states_mass_mₑ": 0.98, "effective_density_of_valence_states_at_300_K_per_cm3": 2.4e+19, "valence_top_at": "near k = (0.34, 0.32, 0.32)", "distance_to_the_next_valence_band_eV": 1.06}, "structure": {"cell": {"a": 5.015, "c": 9.937}, "sites": [["Bi", "2b", 0, 0, 0], ["Ga", "2c", "1/3", "2/3", 0.25], ["Se", "2d", "2/3", "1/3", 0.25], ["O", "12i", 0.0238, 0.3875, 0.6459]], "relaxed_in": "r²SCAN", "starting_structure": "a calculated one from the Alexandria database"}, "ground_state": {"method": "r²SCAN", "program": "dft", "energy_above_hull_meV_per_atom": 58, "magnetic_order": "none"}, "notes_on_the_results": {"notes": ["The remaining notes are on the crystal's structure and ground state.", "Without spin–orbit coupling, a wide gap in r²SCAN of an oxide of Bi is typically within about 10% of the measured edge of absorption."]}, "run_times": {"this_property": ["r²SCAN single point with band energies, 2 runs (18 atoms, 48 k-points): 8 s (bands at 1 k-point) and 18 s (bands at 40 k-points) on 4 vCPUs (AMD EPYC).", "r²SCAN single point with band energies, 4 runs (18 atoms, 48 k-points): from 10 s (bands at 102 k-points) to 18 s (bands at 197 k-points) on 16 vCPUs (AMD EPYC), summing to 58 s.", "BoltzTraP2, band interpolation and Boltzmann transport (18 atoms, 3 bands, 299 irreducible k-points): 5 s on 4 vCPUs (AMD EPYC).", "Together these used 18 vCPU-minutes."]}}